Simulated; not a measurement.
{"material": "amorphous SiO₂/largely crystalline HfO₂ with an oxide layer of 75% Al and 25% Ga", "family": "dipole layers between amorphous silica and largely crystalline hafnia", "design": {"dopant": "Ga", "codopant": "Al", "share": 75}, "added_cations_1e14_per_cm2": {"Al": 5.44, "Ga": 1.81}, "method": "Learned potentials made this structure. NEP89 quenched the two films, and PET-MAD relaxed them, and then, with every mass set to 25 u, melted the middle of the stack at 5000 K, held it at 3200 K for 4.5 ps, cooled it to 1400 K in 9 ps and then to 100 K, and relaxed it. r²SCAN at 500 eV (PAW, Γ point, dipole correction) then relaxed it for up to 12 steps, towards 0.12 eV/Å. Atoms tagged 0 stayed where the potentials put them, and those tagged 2 moved as one body. The undoped stacks' and crystalline oxides' values were calculated beforehand in the DFT code, with the same PAW files. A threshold shift is the vacuum step of a blank, which is the same stack with a layer of HfO₂, less this stack's.", "check_against_measurements": "This method missed its check: for six elements, differences between mean shifts were 0.32 V off, where 0.25 was allowed and predicting no change gives 0.44. That supports a large change's direction, and not its size. The other quantities are unchecked. Measured with Al alone, in other stacks: +40 mV for each 10¹⁴/cm² (Suarez-Segovia et al., IEEE Electron Device Letters), and +0.12 V for 0.56 nm of its oxide (Zheng et al., IEEE Transactions on Electron Devices, 2022). No measured shift was compared for Ga.", "limits": "There is no silicon channel, gate metal or fixed charge, and the layer was put at the interface by hand. The potentials have no explicit long-range electrostatics. PET-MAD's energies favour large dipoles more than r²SCAN's do, so it probably exaggerates differences between layers. The slab's free faces can set its gap. The melt's height is fixed by an assumed volume for each oxide, which the added thickness mostly repeats.", "note": "This is one small glass. Its step scatters from glass to glass by 0.6 to 1.2 V, depending on the layer, so only the mean of many is a prediction. A state's shares are as the DFT code divides it among the atoms, and another division would give other shares.", "zero_of_the_shifts": "The blank only adds HfO₂ to HfO₂, which should shift nothing, yet its vacuum step lies 0.26 ± 0.05 V from that of the stack with no layer, for an unknown cause. So the zero of these shifts is unsure by about that much, and those from the blank were mostly more negative than the measured ones.", "threshold_shift_of_all_cells_V": {"mean": 0.193, "standard_error": 0.076, "cells": 128, "mean_from_the_stack_with_no_layer": 0.458}, "r2SCAN": {"vacuum_step_hafnia_less_silica_eV": -2.166, "slab_gap_eV": 3.461, "highest_filled_state_shares": {"Si": 0.04, "O": 0.96, "Hf": 0.0, "Al": 0.01, "Ga": 0.0}, "lowest_empty_state_shares": {"Si": 0.0, "O": 0.4, "Hf": 0.6, "Al": 0.0, "Ga": 0.0}, "threshold_shift_V": 0.638, "largest_force_left_eV_per_angstrom": 0.106, "dopants": {"Al": {"effective_coordination_number": 4.0, "oxygen_bond_angstrom": 1.784, "share_of_its_oxygens_on_Si": 0.43, "share_of_its_oxygens_on_Hf": 0.43}, "Ga": {"effective_coordination_number": 3.56, "oxygen_bond_angstrom": 1.845, "share_of_its_oxygens_on_Si": 0.14, "share_of_its_oxygens_on_Hf": 0.57}}, "Si_O_Si_bridges": 43, "oxygens_on_one_Si": 10, "O_O_bonds": 0}, "structure_from_the_learned_potentials": {"cell_angstrom": [10.5, 10.5, 29.0], "elements": "Si O O O O O O O O O Si O Si O O Si Si Si O O O O Si O O O O O Si O O Si O O O Si Si O O O O O O O O Si O Si O O Si Si Si O Si Si Si Si O O Si O O Si O O O Si O O Si O O O Hf Hf Hf O O Hf Hf O O O O Hf O O O Hf O O Hf O O O Hf O O Hf Hf Hf O Hf O O O O Hf O Hf O O O Hf Hf O O O O Hf O Hf O Hf O O O O Hf O O O O O O O Hf O O O O Hf Hf Al O O O Ga O Al O O O Al O O Al Al O O O Al Ga", "tags": "10111111100010110000100100100100111111000100100010111111100011001100011121121111111122221112121212122121122122222111212221212212122211211121122211111111111111111111", "positions_angstrom": [[6.38, 3.937, 12.008], [1.604, 3.578, 8.857], [8.932, 1.443, 10.184], [1.346, 1.928, 11.041], [7.039, 5.411, 12.262], [8.118, 9.543, 9.878], [7.684, 0.187, 12.158], [5.757, 4.029, 10.505], [5.694, 9.576, 10.853], [5.848, 6.997, 9.22], [1.526, 3.075, 7.324], [8.261, 9.441, 5.593], [8.483, 1.559, 11.775], [1.726, 1.472, 7.258], [9.522, 6.128, 12.29], [0.978, 8.642, 12.057], [8.939, 3.014, 6.239], [4.393, 4.19, 7.266], [9.164, 0.213, 7.716], [5.529, 4.785, 6.207], [3.614, 0.7, 10.627], [5.599, 0.946, 6.421], [9.341, 0.075, 6.098], [10.238, 8.919, 13.022], [7.541, 5.536, 7.777], [2.897, 3.779, 6.66], [3.352, 3.532, 14.919], [0.413, 10.182, 5.836], [8.28, 0.438, 9.036], [1.459, 7.098, 12.39], [4.138, 5.215, 8.499], [7.196, 8.347, 6.225], [0.918, 4.642, 11.194], [7.557, 7.998, 11.992], [3.389, 8.653, 10.068], [9.727, 1.564, 14.506], [1.875, 8.404, 9.253], [5.274, 3.453, 13.113], [1.435, 9.415, 8.076], [3.192, 10.084, 6.188], [8.231, 4.339, 5.536], [9.632, 1.845, 12.896], [5.116, 2.912, 7.962], [6.744, 0.899, 8.751], [8.309, 6.528, 10.012], [7.1, 5.345, 6.217], [7.702, 2.66, 7.262], [7.386, 6.855, 8.721], [2.417, 7.056, 8.615], [7.171, 6.848, 5.537], [1.689, 3.423, 10.465], [4.309, 4.645, 10.19], [2.461, 0.955, 11.75], [7.519, 2.828, 11.929], [4.397, 9.954, 10.02], [8.094, 6.498, 11.63], [7.258, 9.407, 11.257], [1.708, 10.411, 6.82], [7.702, 8.119, 7.754], [9.097, 1.572, 5.447], [4.183, 2.528, 13.933], [0.856, 4.906, 13.797], [4.488, 10.1, 8.417], [6.295, 1.896, 7.56], [0.765, 8.574, 10.42], [1.946, 9.984, 12.26], [5.653, 8.899, 6.243], [4.717, 10.113, 6.808], [10.487, 3.394, 6.75], [3.127, 1.774, 12.957], [0.59, 5.698, 12.406], [3.291, 3.512, 10.662], [4.754, 5.979, 23.553], [1.238, 5.972, 19.867], [5.331, 5.969, 18.102], [6.193, 9.482, 22.026], [1.845, 4.648, 15.452], [4.818, 1.316, 14.803], [3.963, 7.756, 17.613], [7.895, 0.725, 19.404], [2.667, 7.696, 19.487], [6.876, 1.385, 17.635], [6.503, 2.477, 19.922], [6.586, 4.282, 17.89], [2.313, 5.981, 23.502], [0.943, 2.481, 22.021], [10.005, 9.48, 23.552], [5.078, 0.732, 21.735], [1.41, 4.528, 17.585], [5.23, 2.565, 18.235], [3.658, 9.443, 19.618], [10.327, 7.731, 21.738], [5.169, 9.485, 18.189], [5.079, 7.73, 21.739], [1.494, 0.326, 17.702], [10.329, 4.232, 21.737], [10.439, 9.442, 18.137], [2.313, 2.481, 23.494], [6.491, 5.888, 19.898], [8.859, 4.229, 23.13], [6.196, 2.48, 22.031], [7.792, 4.171, 19.476], [10.005, 5.98, 23.552], [7.991, 7.608, 19.486], [3.794, 6.012, 19.539], [5.078, 4.229, 21.738], [2.354, 0.728, 21.539], [9.722, 5.503, 16.356], [0.944, 5.982, 22.026], [2.313, 9.484, 23.499], [3.606, 4.228, 23.127], [7.564, 2.483, 23.508], [7.606, 4.226, 21.546], [6.405, 7.796, 18.386], [2.567, 4.175, 19.344], [0.113, 6.035, 18.067], [7.606, 0.736, 21.546], [1.329, 2.483, 19.853], [7.605, 7.73, 21.545], [4.754, 9.48, 23.55], [3.607, 0.729, 23.124], [9.055, 5.778, 19.371], [6.193, 5.979, 22.028], [6.471, 6.576, 16.156], [3.608, 7.729, 23.128], [7.563, 9.484, 23.499], [8.854, 2.708, 18.679], [2.356, 4.232, 21.54], [1.126, 9.442, 19.863], [8.858, 7.73, 23.129], [10.007, 2.479, 23.55], [10.327, 0.73, 21.734], [1.407, 7.71, 17.817], [4.086, 4.227, 17.805], [4.754, 2.478, 23.553], [4.206, 0.812, 17.935], [9.195, 0.43, 17.734], [2.574, 0.815, 19.387], [7.564, 5.982, 23.501], [8.938, 0.202, 14.825], [9.218, 7.704, 17.764], [2.356, 7.73, 21.544], [0.943, 9.481, 22.025], [8.859, 0.73, 23.129], [9.587, 9.127, 14.605], [6.378, 9.921, 19.769], [3.8, 2.531, 19.684], [2.499, 6.436, 15.581], [8.339, 6.608, 16.164], [3.054, 9.547, 15.623], [4.07, 6.968, 9.376], [3.951, 6.033, 10.85], [5.368, 8.805, 14.006], [0.357, 9.138, 15.924], [6.431, 8.173, 15.205], [8.939, 9.407, 19.679], [5.848, 9.506, 16.312], [2.622, 7.942, 16.378], [4.732, 10.088, 14.991], [8.236, 8.032, 15.0], [0.838, 1.489, 14.899], [9.05, 2.62, 15.561], [8.514, 1.927, 17.04], [1.534, 0.128, 15.834]]}, "structure_after_r2SCAN": {"cell_angstrom": [10.5, 10.5, 29.0], "elements": "Si O O O O O O O O O Si O Si O O Si Si Si O O O O Si O O O O O Si O O Si O O O Si Si O O O O O O O O Si O Si O O Si Si Si O Si Si Si Si O O Si O O Si O O O Si O O Si O O O Hf Hf Hf O O Hf Hf O O O O Hf O O O Hf O O Hf O O O Hf O O Hf Hf Hf O Hf O O O O Hf O Hf O O O Hf Hf O O O O Hf O Hf O Hf O O O O Hf O O O O O O O Hf O O O O Hf Hf Al O O O Ga O Al O O O Al O O Al Al O O O Al Ga", "tags": "10111111100010110000100100100100111111000100100010111111100011001100011121121111111122221112121212122121122122222111212221212212122211211121122211111111111111111111", "positions_angstrom": [[6.496, 4.049, 11.909], [1.604, 3.578, 8.857], [8.968, 1.476, 10.117], [1.446, 1.991, 11.058], [7.188, 5.482, 12.233], [8.157, 9.558, 9.889], [7.752, 0.265, 12.141], [5.863, 4.15, 10.42], [5.749, 9.582, 10.852], [5.848, 6.997, 9.22], [1.526, 3.075, 7.324], [8.261, 9.441, 5.593], [8.544, 1.63, 11.695], [1.726, 1.472, 7.258], [9.658, 6.238, 12.233], [1.078, 8.762, 12.015], [8.939, 3.014, 6.239], [4.393, 4.19, 7.266], [9.164, 0.213, 7.716], [5.529, 4.785, 6.207], [3.712, 0.75, 10.584], [5.599, 0.946, 6.421], [9.341, 0.075, 6.098], [10.315, 9.118, 12.909], [7.541, 5.536, 7.777], [2.897, 3.779, 6.66], [3.524, 3.606, 14.838], [0.413, 10.182, 5.836], [8.28, 0.438, 9.036], [1.563, 7.229, 12.371], [4.138, 5.215, 8.499], [7.196, 8.347, 6.225], [1.047, 4.738, 11.15], [7.667, 8.058, 12.006], [3.419, 8.68, 10.086], [9.951, 1.828, 14.318], [1.912, 8.433, 9.245], [5.366, 3.637, 13.003], [1.435, 9.415, 8.076], [3.192, 10.084, 6.188], [8.231, 4.339, 5.536], [9.757, 1.99, 12.713], [5.116, 2.912, 7.962], [6.744, 0.899, 8.751], [8.358, 6.575, 9.982], [7.1, 5.345, 6.217], [7.702, 2.66, 7.262], [7.386, 6.855, 8.721], [2.449, 7.074, 8.637], [7.171, 6.848, 5.537], [1.775, 3.473, 10.448], [4.373, 4.686, 10.156], [2.588, 1.03, 11.718], [7.575, 2.887, 11.844], [4.452, 9.962, 10.015], [8.215, 6.578, 11.596], [7.312, 9.456, 11.273], [1.708, 10.411, 6.82], [7.702, 8.119, 7.754], [9.097, 1.572, 5.447], [4.364, 2.648, 13.822], [1.014, 5.029, 13.723], [4.488, 10.1, 8.417], [6.295, 1.896, 7.56], [0.809, 8.657, 10.405], [2.085, 10.063, 12.241], [5.653, 8.899, 6.243], [4.717, 10.113, 6.808], [10.487, 3.394, 6.75], [3.308, 1.819, 12.913], [0.725, 5.813, 12.34], [3.382, 3.526, 10.616], [5.198, 6.293, 23.291], [1.641, 6.298, 19.615], [5.716, 6.241, 17.842], [6.636, 9.796, 21.764], [2.108, 4.85, 15.306], [5.121, 1.484, 14.644], [4.341, 8.04, 17.358], [8.32, 1.017, 19.168], [3.066, 8.0, 19.215], [7.266, 1.633, 17.411], [6.912, 2.787, 19.669], [6.978, 4.568, 17.634], [2.756, 6.295, 23.239], [1.386, 2.796, 21.759], [10.448, 9.795, 23.29], [5.522, 1.046, 21.473], [1.739, 4.797, 17.4], [5.627, 2.849, 17.978], [4.093, 9.728, 19.369], [10.77, 8.046, 21.476], [5.576, 9.772, 17.939], [5.523, 8.044, 21.477], [1.904, 0.607, 17.426], [10.772, 4.546, 21.475], [10.831, 9.743, 17.892], [2.756, 2.796, 23.232], [6.892, 6.197, 19.633], [9.302, 4.544, 22.868], [6.639, 2.795, 21.769], [8.193, 4.48, 19.215], [10.448, 6.295, 23.29], [8.367, 7.94, 19.221], [4.19, 6.316, 19.286], [5.522, 4.544, 21.476], [2.797, 1.043, 21.277], [10.022, 5.739, 16.195], [1.387, 6.296, 21.764], [2.756, 9.799, 23.237], [4.05, 4.543, 22.865], [8.007, 2.798, 23.246], [8.05, 4.541, 21.284], [6.8, 8.081, 18.09], [2.975, 4.472, 19.092], [0.474, 6.346, 17.857], [8.049, 1.05, 21.284], [1.752, 2.779, 19.597], [8.049, 8.045, 21.283], [5.197, 9.794, 23.288], [4.05, 1.043, 22.862], [9.445, 6.098, 19.174], [6.636, 6.294, 21.766], [6.747, 6.763, 15.909], [4.051, 8.044, 22.866], [8.006, 9.798, 23.237], [9.242, 3.024, 18.421], [2.8, 4.547, 21.278], [1.565, 9.746, 19.602], [9.301, 8.044, 22.866], [10.45, 2.794, 23.288], [10.77, 1.044, 21.472], [1.79, 7.996, 17.544], [4.464, 4.516, 17.556], [5.197, 2.792, 23.291], [4.606, 1.095, 17.697], [9.624, 0.761, 17.525], [2.985, 1.099, 19.11], [8.007, 6.296, 23.239], [9.124, 0.512, 14.754], [9.608, 7.998, 17.545], [2.799, 8.045, 21.282], [1.387, 9.795, 21.763], [9.302, 1.045, 22.867], [9.767, 9.438, 14.499], [6.829, 10.166, 19.52], [4.216, 2.828, 19.428], [2.843, 6.617, 15.37], [8.624, 6.8, 15.934], [3.326, 9.744, 15.355], [4.088, 6.996, 9.398], [3.984, 6.047, 10.859], [5.584, 8.938, 13.771], [0.592, 9.451, 15.726], [6.68, 8.354, 14.96], [9.373, 9.715, 19.449], [6.145, 9.726, 16.032], [3.01, 8.137, 16.125], [4.993, 10.257, 14.732], [8.481, 8.278, 14.867], [1.061, 1.711, 14.657], [9.354, 2.961, 15.331], [8.884, 2.215, 16.804], [1.834, 0.366, 15.553]]}, "run_times": ["melt and quench of 2 cells with the learned potential PET-MAD, 64 runs (164 atoms): 2,020 to 6,448 s each on 4 vCPUs (AMD EPYC, Intel Xeon).", "r²SCAN relaxation, 128 runs (164 atoms): 102 to 666 s each on 16 vCPUs (AMD EPYC, Intel Xeon).", "HSE06 single point, 4 runs (164 atoms): 408 to 1,128 s each on 16 vCPUs (AMD EPYC, Intel Xeon)."]}